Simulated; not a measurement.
{"formula": "Ca2GaBiP", "space_group": "P2_1/m", "property": "electric field gradients and quadrupole couplings", "method": {"name": "r²SCAN+rVV10", "program": "dft", "known_error": "In our tests on 74 crystals, 83 quadrupole couplings of various elements lay typically 10% from the measured ones, and within 25% four times in five, though small ones can be far off."}, "notes": ["The gradients are for atoms at rest. Vzz is the tensor's principal value of largest size. A coupling is the size of eQVzz/h, for the isotope's tabulated quadrupole moment Q (Stone, IAEA, INDC(NDS)-0833, 2021, and for Bi arXiv:2503.19488). A site's number counts its element's sites in the structure's order. The gradients are calculated with harder PAW data than usual, which can change the gradients at elements other than Bi by about a tenth.", "Spin–orbit coupling is left out, which can move the gradients at and beside Bi. In our tests it moved some heavy elements' by next to nothing, and Bi's in Bi₂Se₃ by over half."], "caution": "Some of these results are doubtful; see the notes after them.", "structure": {"cell": {"a": 7.182, "b": 4.273, "c": 9.347, "beta": 106.95}, "sites": [["Ca", "2e", 0.2181, 0.25, 0.4797], ["Ca", "2e", 0.2303, 0.25, 0.8859], ["Ga", "2e", 0.4955, 0.25, 0.2912], ["Bi", "2e", 0.7379, 0.25, 0.8299], ["P", "2e", 0.8238, 0.25, 0.3201]], "relaxed_in": "r²SCAN+rVV10", "starting_structure": "a calculated one from the Alexandria database"}, "values": {"sites": {"Ca1": {"Vzz_1e21_V_per_m2": -1.34, "asymmetry": 0.53, "isotope": "43Ca", "quadrupole_coupling_size_MHz": 1.33, "highest_NQR_line_MHz": 0.276}, "Ca2": {"Vzz_1e21_V_per_m2": 3.44, "asymmetry": 0.22, "isotope": "43Ca", "quadrupole_coupling_size_MHz": 3.4, "highest_NQR_line_MHz": 0.724}, "Ga": {"Vzz_1e21_V_per_m2": -6.86, "asymmetry": 0.32, "isotope": "69Ga", "quadrupole_coupling_size_MHz": 28.4, "highest_NQR_line_MHz": 14.4}, "Bi": {"Vzz_1e21_V_per_m2": -37.6, "asymmetry": 0.11, "Vzz_axis": "at 80° to its shortest bond (to Ga)", "isotope": "209Bi", "quadrupole_coupling_size_MHz": 384, "highest_NQR_line_MHz": 64.0}, "P": {"Vzz_1e21_V_per_m2": 5.22, "asymmetry": 0.4}}}, "ground_state": {"method": "r²SCAN+rVV10", "program": "dft", "energy_above_hull_meV_per_atom": 110, "magnetic_order": "none"}, "notes_on_the_results": {"notes": ["By Löwdin's projections, Bi's p orbital along the axis of Vzz holds 1.40 electrons, and the two across it 1.13 each on average. These counts move charge from anions to cations, so they compare only between sites with like neighbours, and to about 0.03 electron. In our tests such counts followed large changes of a gradient, but not always those of about 10%.", "At Ca1, Ca2, Ga and P, a coarser mesh of k-points may change the gradient by up to a quarter, or by 0.04 × 10²¹ V/m² where it is small."]}, "run_times": {"this_property": ["r²SCAN+rVV10 single point with electric field gradients, 2 runs (10 atoms, 800 eV cutoff): 69 s (1,404 k-points) and 86 s (700 k-points) on 16 vCPUs.", "r²SCAN+rVV10 single point (10 atoms, 320 k-points): 18 s on 16 vCPUs (Intel Xeon).", "Together these used 46 vCPU-minutes."]}}